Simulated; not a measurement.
{"formula": "Mg3Zn2Ga3", "space_group": "Cmcm", "property": "Bader charges", "method": {"name": "r²SCAN, with Bader's analysis of the density", "program": "our DFT code", "known_error": "In our tests on over 100 crystals, our DFT code's and VASP's mean charges of an element differed by 0.01 e in the median, and by about 0.3 e at most, in perchlorates, where our DFT code's match a calculation with all the electrons."}, "notes": ["Sites are numbered by element in the order of the structure's list, and are given only where an element's atoms differ by 0.05 e or more.", "A Bader charge is not an oxidation state: in a salt it's usually smaller, and in an alloy it also counts how the atoms share the space.", "Our own script averages the atoms' charges, and gives any maximum of the density on a bond between two like atoms of a non-metal or metalloid to those atoms.", "Electrons between the atoms, as in an electride, count as an atom's unless the density has a maximum there."], "values": {"mean_charges_e": {"Mg": 1.56, "Zn": -0.74, "Ga": -1.06}, "charges_of_unlike_sites_e": {"Ga1": -1.67, "Ga2": -0.76}, "mean_basin_volumes_Å3": {"Mg": 7.1, "Zn": 21.9, "Ga": 26.7}}, "structure": {"cell": {"a": 4.194, "b": 9.978, "c": 13.857}, "sites": [["Mg", "4c", 0, 0.1485, 0.25], ["Mg", "8f", 0, 0.4246, 0.1158], ["Zn", "8f", 0, 0.2863, 0.6064], ["Ga", "4c", 0, 0.8666, 0.25], ["Ga", "8f", 0, 0.1148, 0.0402]], "relaxed_in": "r²SCAN", "starting_structure": "a calculated one from the Alexandria database"}, "ground_state": {"method": "r²SCAN", "program": "our DFT code", "energy_above_hull_meV_per_atom": 38, "magnetic_order": "none"}, "run_times": {"this_property": ["Our DFT code, r²SCAN single point with Bader charges (16 atoms, 324 k-points): 25 s on 16 vCPUs (AMD EPYC)."]}}